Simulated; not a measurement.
{"formula": "La4PdS7", "space_group": "C2/m", "property": "dielectric response", "method": {"name": "r²SCAN perturbation theory, at 0 K", "program": "dft", "known_error": "In our tests against measurements, in r²SCAN, electronic permittivities were typically 5% off (81 crystals)."}, "notes": ["HSE06, or a U, can also open a gap in a crystal that is really a metal, and an insulator's response then doesn't apply to it."], "caution": "Some of these results are doubtful; see the notes after them.", "values": {"static_permittivity": null, "electronic_permittivity": null, "ionic_permittivity": null, "refractive_index": null, "principal_refractive_indices": null, "birefringence": null, "reflectance_below_the_gap": null, "electronic_polarisability_Å3_per_formula_unit": null, "static_permittivity_tensor": null, "electronic_permittivity_tensor": null, "born_charges_e": null, "infrared_active_frequencies_cm-1": null, "permittivity_that_each_adds": null, "other_optical_frequencies_cm-1": null, "highest_polar_longitudinal_frequency_cm-1": null}, "structure": {"cell": {"a": 15.436, "b": 4.731, "c": 10.791, "beta": 130.63}, "sites": [["La", "4i", 0.2747, 0, 0.6708], ["La", "4i", 0.4131, 0, 0.2176], ["Pd", "2a", 0, 0, 0], ["S", "2b", 0, 0.5, 0], ["S", "4i", 0.0719, 0, 0.2707], ["S", "4i", 0.216, 0, 0.8625], ["S", "4i", 0.3632, 0, 0.4455]], "relaxed_in": "r²SCAN", "starting_structure": "a calculated one from the Open Quantum Materials Database"}, "ground_state": {"method": "r²SCAN", "program": "dft", "energy_above_hull_meV_per_atom": 88, "magnetic_order": "none"}, "notes_on_the_results": {"notes": ["No permittivity is given. In r²SCAN the crystal has no gap, so it screens a steady field completely.", "The crystal has no gap in r²SCAN, and a separate run found one of 0.57 eV in HSE06.", "The remaining notes are on the crystal's structure and ground state.", "The ground state's bands, in r²SCAN, touch or overlap only slightly, and that functional can close a real gap."]}}